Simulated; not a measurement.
{"material": "A free film of monoclinic (P2₁/c) HfO2 with (001) faces, 6 layers of cations thick, in a 2×1 cell, at its crystal's own lattice, bare, doped with 1 × (1 Si for Hf) in the cell", "series": ["A free film of HfO2, 6 layers of cations thick, with 4 in each, at its crystal's own lattice, doped with 1 × (1 Si for Hf) in the cell. What changes is the phase and its face.", "A free film of a compound in the phase monoclinic (P2₁/c) with (001) faces, 6 layers of cations thick, in a 2×1 cell, at its crystal's own lattice, bare, doped with 1 × (1 Si for the host's cation) in the cell. What changes is the compound.", "A free film of monoclinic (P2₁/c) HfO2 with (001) faces, 6 layers of cations thick, in a 2×1 cell, at its crystal's own lattice, bare, doped with 1 × (a dopant's neutral group) in the cell. What changes is the dopant."], "method": "Plane-wave PAW DFT in VASP 6.6.1, with static nuclei and a 600 eV cutoff, on a neutral periodic film of Hf23SiO48 with 14 Å of vacuum and a dipole correction. It was cut from the crystal's r²SCAN+rVV10 structure (indexed on a cell of 5.087, 5.183 and 5.249 Å at 90.0°, 99.3° and 90.0°), with a face of 10.174 × 5.183 Å at 90.0°. Energies are on a 1×2 k-mesh that is shifted off Γ. Levels are on a 1×2 one with Γ, which can miss a band's edge, and so are HSE06's energies, as differences from r²SCAN+rVV10's. One-shot HSE06 is HSE06's energy and levels on r²SCAN+rVV10's orbitals, without self-consistency. There is no vibrational energy, substrate or electrode. The cell has 24 cation sites, 4 in each layer, so the dopants aren't dilute. At each depth the learned potential PET-MAD, with an electrostatic term of ours, searched their sites and surroundings, from the undoped film's r²SCAN+rVV10 structure. The dopants stay in the named layers of cations, or for an anion beside them, and anything that only balances their charge may lie about a layer further. The middle is only 2 layers under a face's, so it isn't the bulk. It is both central layers, which dopants may share, so the sign of the vacuum's step there can depend on which the search took. r²SCAN+rVV10 relaxed the lowest few, with every atom free and steps from PET-MAD, and the other functionals' values are single points on the lowest that keeps the phase, or failing that the lowest. For the solution energy the undoped film takes up 1 cation of α-cristobalite and gives off 1 cation of monoclinic HfO2. By our own mark, a doped film keeps its phase if the bonds of the half of its cations that lie furthest from the dopants are, as vectors, within 0.16 Å of the undoped film's on average.", "known_errors": ["r²SCAN+rVV10's segregation energies, against 4 estimated from annealed surfaces (Y in ZrO2 and Al2O3, Ca in MgO and Mg in Al2O3): 143% off on average (our mark is 50%), and 3 are too large in size; 4 of 4 have the right sign. This missed our marks. Their trends across dopants, and the solution energies, are unchecked.", "The crystals' ionisation energies in HSE06, one-shot or self-consistent, against 9 from photoemission on oxides and GaN: 7% off on average (our mark is 10%), and 3 are too large in size; the changes between them are 71% off (mark 50%), and 24 of 27 go the right way. This missed our marks.", "A search with twice the effort, from another seed, found a lower form, by over 0.05 eV a cell, in 3 of 35 of the dopants' depths that keep their phase. The largest gain was 1.05 eV a cell, or 70% of their mean solution energy.", "In PBEsol, Quantum ESPRESSO's energies for each area differ from VASP's by 1.1% on average, in 82 of our bare films.", "On average over the 348 of our bare HfO2 films that had both, one-shot HSE06 differs from self-consistent HSE06 by 0.3% in the energy for each area, +0.05 eV (+0.6%) in the ionisation energy and +0.13 eV (+2.5%) in the gap.", "Another code, our DFT code, with its own PAW files, puts the polar, antipolar and tetragonal crystals' r²SCAN+rVV10 energies over the monoclinic's within 2.1 meV per cation of VASP's, and within 3.5%.", "A dopant's own empty level may be further off. One-shot gaps are wider than self-consistent ones by 10% in TiO2, 32% in CeO2, and within 5% of them in our other compounds that had both.", "A doped film often has several nearly tied forms, and which is lowest can change the vacuum's step by 1 eV, or as much as its whole size."], "thickness_at_the_crystal's_density_nm": 1.55, "segregation_energy_eV_per_Si": {"about": "The film's energy with the dopants there, over that with them in its middle.", "in the top layer": {"r²SCAN+rVV10": -2.547, "r²SCAN": -2.528, "PBEsol": -2.37, "LDA": -2.534, "one-shot HSE06": -2.626, "methods_agree_on_the_sign": "yes"}, "in the second layer": {"r²SCAN+rVV10": -0.786, "r²SCAN": -0.758, "PBEsol": -0.645, "LDA": -0.677, "one-shot HSE06": -0.787, "methods_agree_on_the_sign": "yes"}}, "about_the_edges": "Against the vacuum beside each face. The film's own edges are its last filled and first empty levels, wherever in the film they lie.", "the_undoped_film's_own_edges_eV": {"r²SCAN+rVV10": {"top": {"ionisation_energy": 7.4, "electron_affinity": 3.22}, "bottom": {"ionisation_energy": 7.4, "electron_affinity": 3.22}, "gap": 4.18}, "one-shot HSE06": {"top": {"ionisation_energy": 8.17, "electron_affinity": 2.78}, "bottom": {"ionisation_energy": 8.17, "electron_affinity": 2.78}, "gap": 5.39}}, "about_the_sites": "Coordinations are Hoppe's effective ones, with their weighted bond lengths, and charges are Bader's.", "with_the_dopants": {"in the top layer": {"search": "PET-MAD relaxed 232 starts, of which 0 left the phase, and r²SCAN+rVV10 relaxed 3. Of PET-MAD's starts, 11 came from the forms that like dopants or hosts take. The others ended +0.46 and +0.80 eV from this one.", "r²SCAN+rVV10_change_in_the_bonds_far_from_them_A": 0.02, "that_change_in_each_layer_from_the_top_A": [0.81, 0.34, 0.09, 0.04, 0.02, 0.01], "solution_energy_eV_per_Si": {"r²SCAN+rVV10": -0.893, "r²SCAN": -0.794, "PBEsol": -0.888, "LDA": -1.042, "one-shot HSE06": -0.786, "methods_agree_on_the_sign": "yes"}, "change_from_the_undoped_film_in_the_top's_vacuum_over_the_bottom's_eV": {"PBEsol": 0.27, "LDA": 0.27}, "the_film's_own_edges_eV": {"r²SCAN+rVV10": {"top": {"ionisation_energy": 7.72, "electron_affinity": 3.54}, "bottom": {"ionisation_energy": 7.41, "electron_affinity": 3.23}, "gap": 4.17}, "one-shot HSE06": {"top": {"ionisation_energy": 8.49, "electron_affinity": 3.1}, "bottom": {"ionisation_energy": 8.18, "electron_affinity": 2.79}, "gap": 5.39}}, "r²SCAN+rVV10_sites": [{"what": "Si", "depth_under_the_top_layer_A": -0.12, "coordination": 3.9, "bond_A": 1.631, "bader_charge_e": 3.22}]}, "in the second layer": {"search": "PET-MAD relaxed 186 starts, of which 0 left the phase, and r²SCAN+rVV10 relaxed 5. Of PET-MAD's starts, 12 came from the forms that like dopants or hosts take. The others ended +0.32, +0.36, +0.44 and +0.52 eV from this one.", "r²SCAN+rVV10_change_in_the_bonds_far_from_them_A": 0.09, "that_change_in_each_layer_from_the_top_A": [0.73, 0.5, 0.2, 0.09, 0.06, 0.04], "solution_energy_eV_per_Si": {"r²SCAN+rVV10": 0.869, "r²SCAN": 0.976, "PBEsol": 0.837, "LDA": 0.816, "one-shot HSE06": 1.052, "methods_agree_on_the_sign": "yes"}, "change_from_the_undoped_film_in_the_top's_vacuum_over_the_bottom's_eV": {"r²SCAN": 0.43, "PBEsol": 0.36, "LDA": 0.36}, "the_film's_own_edges_eV": {"r²SCAN+rVV10": {"top": {"ionisation_energy": 7.84, "electron_affinity": 3.65}, "bottom": {"ionisation_energy": 7.42, "electron_affinity": 3.22}, "gap": 4.19}, "one-shot HSE06": {"top": {"ionisation_energy": 8.61, "electron_affinity": 3.21}, "bottom": {"ionisation_energy": 8.19, "electron_affinity": 2.78}, "gap": 5.41}}, "r²SCAN+rVV10_sites": [{"what": "Si", "depth_under_the_top_layer_A": 2.59, "coordination": 4.0, "bond_A": 1.664, "bader_charge_e": 3.2}]}, "in the middle": {"search": "PET-MAD relaxed 186 starts, of which 5 left the phase, and r²SCAN+rVV10 relaxed 3. Of PET-MAD's starts, 12 came from the forms that like dopants or hosts take. The others ended +0.05 and +0.19 eV from this one.", "r²SCAN+rVV10_change_in_the_bonds_far_from_them_A": 0.05, "that_change_in_each_layer_from_the_top_A": [0.07, 0.16, 0.25, 0.11, 0.05, 0.03], "solution_energy_eV_per_Si": {"r²SCAN+rVV10": 1.654, "r²SCAN": 1.734, "PBEsol": 1.483, "LDA": 1.493, "one-shot HSE06": 1.839, "methods_agree_on_the_sign": "yes"}, "change_from_the_undoped_film_in_the_top's_vacuum_over_the_bottom's_eV": {"PBEsol": 0.11, "LDA": 0.11}, "the_film's_own_edges_eV": {"r²SCAN+rVV10": {"top": {"ionisation_energy": 7.42, "electron_affinity": 3.34}, "bottom": {"ionisation_energy": 7.3, "electron_affinity": 3.21}, "gap": 4.08}, "one-shot HSE06": {"top": {"ionisation_energy": 8.19, "electron_affinity": 2.9}, "bottom": {"ionisation_energy": 8.07, "electron_affinity": 2.77}, "gap": 5.3}}, "r²SCAN+rVV10_sites": [{"what": "Si", "depth_under_the_top_layer_A": 5.53, "coordination": 4.9, "bond_A": 1.773, "bader_charge_e": 3.2}]}}, "r²SCAN+rVV10_structure_with_the_dopants_in_the_top_layer": {"cell_A": [[10.174, 0.0, 0.0], [0.0, 5.183, 0.0], [0.0, 0.0, 29.1]], "fractional_positions": {"O": "0.6651 0.1181 0.7599; 0.1946 0.6840 0.7595; 0.9645 0.2085 0.7594; 0.3687 0.0914 0.7468; 0.4250 0.6305 0.7149; 0.9204 0.7126 0.7092; 0.6969 0.3170 0.6812; 0.2359 0.8492 0.6766; 0.1878 0.3518 0.6758; 0.7077 0.8280 0.6728; 0.9510 0.2526 0.6686; 0.4649 0.2401 0.6593; 0.9670 0.8069 0.6170; 0.4698 0.7909 0.6139; 0.7716 0.2729 0.5945; 0.2738 0.2596 0.5939; 0.2268 0.7528 0.5878; 0.7308 0.7599 0.5848; 0.0361 0.2173 0.5712; 0.5377 0.2022 0.5650; 0.0044 0.7024 0.5259; 0.5027 0.6965 0.5250; 0.8173 0.2497 0.5059; 0.3158 0.2501 0.5055; 0.2704 0.7614 0.4967; 0.7725 0.7618 0.4956; 0.0835 0.3170 0.4779; 0.5880 0.3277 0.4750; 0.5437 0.8263 0.4360; 0.0454 0.8208 0.4358; 0.8581 0.2675 0.4165; 0.3576 0.2660 0.4165; 0.3137 0.7552 0.4051; 0.8145 0.7558 0.4046; 0.1264 0.1978 0.3872; 0.6286 0.1916 0.3858; 0.5855 0.6895 0.3451; 0.0868 0.6936 0.3447; 0.3918 0.2431 0.3284; 0.8922 0.2421 0.3283; 0.3578 0.7567 0.3108; 0.8580 0.7557 0.3105; 0.1581 0.3034 0.2977; 0.6592 0.3058 0.2971; 0.6280 0.8124 0.2514; 0.1288 0.8109 0.2511; 0.4004 0.3004 0.2402; 0.9014 0.2996 0.2401", "Si": "0.3035 0.8284 0.7291", "Hf": "0.0607 0.4659 0.7258; 0.5241 0.2924 0.7250; 0.8211 0.0607 0.7202; 0.8299 0.5619 0.6446; 0.3390 0.5400 0.6416; 0.1162 0.0677 0.6315; 0.6191 0.0567 0.6261; 0.8839 0.9685 0.5541; 0.3797 0.9612 0.5536; 0.1639 0.4679 0.5394; 0.6645 0.4695 0.5381; 0.9250 0.5508 0.4632; 0.4249 0.5508 0.4630; 0.2066 0.0517 0.4493; 0.7072 0.0509 0.4489; 0.9689 0.9643 0.3723; 0.4687 0.9641 0.3723; 0.2475 0.4660 0.3595; 0.7478 0.4656 0.3592; 0.5125 0.5433 0.2794; 0.0129 0.5431 0.2793; 0.2803 0.0542 0.2714; 0.7807 0.0543 0.2713"}}, "run_times": ["a crystal's r²SCAN+rVV10 relaxation in VASP, with steps from PET-MAD (12 atoms): 473 s on 16 vCPUs (AMD EPYC).", "a search of the faces with the learned potential PET-MAD, 4 runs (36 to 72 atoms): 132 to 349 s each on 16 vCPUs (AMD EPYC, Intel Xeon).", "a film's r²SCAN+rVV10 relaxation in VASP, with steps from PET-MAD, 15 runs (36 to 72 atoms): 607 to 1,984 s each on 16 vCPUs (AMD EPYC, Intel Xeon).", "a search of the dopants' sites with the learned potential PET-MAD, 6 runs (72 atoms): 121 to 201 s each on 32 vCPUs (AMD EPYC, Intel Xeon).", "a search of the dopants' sites with the learned potential PET-MAD, 12 runs (72 atoms): 23 to 104 s each on 8 vCPUs (AMD EPYC, Intel Xeon).", "a film's single points in VASP, in r²SCAN+rVV10, r²SCAN, PBEsol and the LDA, with Bader's charges by critic2, 4 runs (72 atoms): 1,186 to 1,696 s each on 16 vCPUs (AMD EPYC, Intel Xeon).", "a film's one-shot HSE06 single point in VASP, after one in r²SCAN+rVV10, 4 runs (72 atoms): 740 to 1,006 s each on 16 vCPUs (AMD EPYC, Intel Xeon).", "a crystal's single points in VASP, in r²SCAN+rVV10, r²SCAN, PBEsol and the LDA, with Bader's charges by critic2, 2 runs (12 to 24 atoms): 203 to 471 s each on 8 vCPUs (AMD EPYC).", "a crystal's one-shot HSE06 single point in VASP, after one in r²SCAN+rVV10 (24 atoms): 163 s on 16 vCPUs (AMD EPYC).", "a crystal's r²SCAN+rVV10 relaxation in VASP, with steps from PET-MAD (12 atoms): 447 s on 8 vCPUs (AMD EPYC).", "a crystal's one-shot HSE06 single point in VASP, after one in r²SCAN+rVV10, 2 runs (12 atoms): 104 to 135 s each on 8 vCPUs (AMD EPYC).", "a crystal's single points in VASP, in r²SCAN+rVV10, r²SCAN, PBEsol and the LDA, with Bader's charges by critic2 (12 atoms): 176 s on 16 vCPUs (AMD EPYC)."]}